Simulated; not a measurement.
{"formula": "AgMg2GaTe4", "space_group": "I-42m", "property": "point defect", "of": {"defect": "Ag vacancy"}, "method": {"name": "HSE06 supercell at one k-point, with the atoms held where r²SCAN+rVV10 left them after a search in PBEsol, and corrected for its size", "program": "VASP 6.6.1, with our DFT code for the band gap and the permittivities, and pydefect 0.10.1 for the correction", "known_error": "This sort of defect wasn't checked systematically, but donors' levels deeper than 0.1 eV were 0.3 eV from measured ones on average, and anion vacancies' 0.5 eV; it binds localised holes less deeply than our study in r²SCAN, by up to 2 eV in the widest gaps."}, "notes": ["Charges from +1 to −1 were calculated, in a supercell of 48 atoms whose images lie 11.9 Å apart. There, at one mean-value k-point, away from Γ, VASP relaxed eight defect structures with PBEsol, and then, with r²SCAN+rVV10, the best at each charge that the defect held. A relaxation stops, often at its first step in the second functional, once it is predicted to gain under 4 meV more in the first or 8 meV in the second, and that gain is counted. One that runs out of steps may have up to 50 meV left. The size correction (after Kumagai and Oba) uses a static permittivity of 8.9.", "A shallow level's depth isn't the hybrid's own, since the model takes its mass and permittivity from the study in r²SCAN.", "The remaining notes are on the crystal's structure and ground state.", "r²SCAN+rVV10 puts Cu's and Ag's filled d levels too high, so such a compound's gap is typically 0.6 to 1.1 eV too narrow, and can close.", "With spin–orbit coupling a gap in r²SCAN+rVV10 is usually too narrow, so it needn't be nearer the real one than the gap without."], "structure": {"cell": {"a": 6.403, "c": 12.398}, "sites": [["Ag", "2a", 0, 0, 0], ["Mg", "4d", 0, 0.5, 0.25], ["Ga", "2b", 0, 0, 0.5], ["Te", "8i", 0.2383, 0.2383, 0.3792]], "relaxed_in": "r²SCAN+rVV10", "starting_structure": "a calculated one from the Alexandria database"}, "values": {"host_band_gap_eV": 2.18, "stable_charges": [0, -1], "further_charges_may_be_stable": true, "transition_levels": [{"charges": "0/-1", "above_valence_band_eV": 0.08, "below_conduction_band_eV": 2.1, "kind": "shallow acceptor"}]}, "ground_state": {"method": "r²SCAN+rVV10", "program": "our DFT code", "energy_above_hull_meV_per_atom": 15, "magnetic_order": "none"}, "notes_on_the_results": {"notes": ["VASP then ran HSE06 on two of the defect's structures and on the perfect cell, with the atoms held. Those are the states that were stable in r²SCAN or might become so, and the hybrid hasn't tested any other charge. The valence-band top is the perfect cell's highest level, moved by r²SCAN's step from its k-point to the true top, and the gap of 2.2 eV is HSE06's by our DFT code. These values leave out spin–orbit coupling, which narrows the ground state's gap by 0.20 eV.", "As the Fermi level rises through the gap, the defect's charge goes from 0 to −1. (0/−1) is shallow: no deeper state of its hole was found, and a hydrogen-like model with a calculated band mass of 0.47 free-electron masses binds it by roughly 0.08 eV. No positive state was found to be stable in the gap (but no starting structure put a second hole into the first one's distortion).", "Counting from the valence-band top, the study from r²SCAN+rVV10's energies, in the same gap, has (0/−1) at 0.24 eV. That study's energy at a charge of 0 isn't plain r²SCAN's, whose self-interaction tends to spread a carrier. The trapped hole's energy is taken from its orbital, as calculated in the same structure without that carrier.", "At a charge of −1, its 4 nearest Te (at first 2.80 Å away) move about 0.15 Å inwards."]}, "run_times": {"this_property": ["Our DFT code, r²SCAN single point, 2 runs (8 atoms): 10 s (36 k-points) and 12 s (147 k-points) on 4 vCPUs (AMD EPYC).", "Our DFT code, r²SCAN single point with band energies, 3 runs (8 atoms): from 8 s (36 k-points, bands at 3 k-points) to 14 s (36 k-points, bands at 39 k-points) on 4 vCPUs (AMD EPYC), summing to 35 s.", "Our DFT code, HSE06 single point with band energies (8 atoms, 75 k-points, bands at 2 k-points): 93 s on 16 vCPUs (AMD EPYC).", "Our DFT code, r²SCAN DFPT Γ-point phonons, permittivity and Born charges with their ground state (8 atoms, 75 k-points, 7×7×7 k-mesh for the density and further k-points of its own for the field's response): 78 s on 16 vCPUs (AMD EPYC).", "pydefect, finite-size charge corrections, 12 runs: 2 to 3 s each on 4 vCPUs, summing to 27 s.", "Its runs, timed or not, include those on the perfect crystal, and the semilocal search for the defect's structures."]}}